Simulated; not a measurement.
{"material": "amorphous Mo₇₆Fe₁₅N₉", "nominal_atomic_percent": {"Fe": 15.0, "Mo": 76.0, "N": 9.0}, "how_its_cells_were_made": "The learned potential PET-OMat-S 1.0 cooled 6 melts of about 100 atoms (starting temperature 3100 to 3500 K) at 69 to 230 K/ps, with its pressure corrected to DFT's, to 45% of their starting temperature, and then to 300 K in a few ps. VASP, in r²SCAN at one k-point, with collinear spin from a ferromagnetic start, then relaxed each glass's atoms and volume at 0 K. Springs keep nitrogen atoms from pairing while a cell is hot, so a real melt might lose that nitrogen as gas. So fast a quench leaves more disorder than a real glass has, and the composition may really crystallise or unmix.", "cell": "Number 5 of 6. One cell's values scatter about the glass's.", "atoms_in_the_cell": {"Fe": 15, "Mo": 75, "N": 8}, "structure": {"method": "A learned potential's quench, relaxed in r²SCAN by VASP.", "cubic_cell_side_angstrom": 11.25, "positions_angstrom": {"Fe": [[9.29, 10.13, 4.03], [10.63, 10.94, 0.12], [4.64, 9.83, 0.31], [0.69, 7.51, 6.02], [3.4, 7.97, 10.67], [8.43, 10.84, 10.34], [6.64, 7.18, 4.05], [2.57, 0.48, 5.89], [4.56, 6.01, 10.21], [4.58, 10.55, 4.42], [1.38, 2.29, 7.34], [1.17, 7.4, 3.66], [9.86, 1.58, 9.62], [9.59, 2.51, 4.31], [8.43, 4.3, 2.23]], "Mo": [[10.84, 3.58, 2.5], [10.27, 3.15, 6.72], [5.88, 11.07, 9.27], [0.95, 0.77, 9.36], [2.9, 8.85, 5.19], [7.65, 3.51, 6.44], [7.07, 8.84, 10.99], [2.98, 9.17, 2.11], [6.16, 5.25, 2.45], [5.98, 9.23, 2.49], [9.29, 3.93, 0.06], [1.91, 4.92, 3.03], [2.74, 5.91, 5.44], [0.11, 3.64, 9.17], [6.55, 0.12, 0.72], [3.34, 10.15, 9.49], [8.63, 7.64, 8.96], [8.1, 7.2, 1.99], [5.95, 4.08, 10.57], [5.72, 1.0, 6.13], [3.75, 4.57, 1.15], [2.89, 3.48, 9.41], [6.24, 2.78, 1.48], [1.81, 6.96, 1.15], [5.6, 8.04, 9.02], [2.17, 0.05, 3.51], [7.02, 2.94, 4.02], [5.66, 5.15, 5.26], [5.7, 2.67, 8.34], [3.59, 3.27, 6.4], [1.22, 2.56, 4.69], [2.02, 6.0, 9.81], [7.02, 9.52, 5.13], [0.09, 2.08, 0.32], [10.51, 5.98, 10.17], [8.69, 9.98, 1.72], [0.43, 9.89, 4.81], [10.51, 6.24, 2.01], [4.44, 0.55, 2.28], [2.13, 2.3, 1.93], [9.98, 8.32, 11.22], [6.63, 5.58, 8.28], [4.52, 10.07, 7.07], [2.0, 11.23, 0.59], [0.14, 7.73, 8.49], [10.18, 10.2, 8.81], [2.8, 7.75, 7.88], [8.58, 5.29, 4.44], [9.91, 5.85, 7.07], [7.4, 9.82, 7.74], [4.07, 5.32, 7.86], [1.12, 9.07, 10.45], [5.11, 7.59, 6.25], [3.55, 1.14, 8.12], [4.41, 1.61, 10.93], [10.94, 0.58, 6.68], [8.55, 3.97, 8.89], [8.08, 1.14, 7.99], [0.23, 9.26, 2.07], [10.99, 0.67, 2.74], [1.01, 4.53, 0.42], [4.01, 6.91, 3.38], [9.74, 9.0, 6.6], [1.28, 5.14, 7.41], [8.45, 0.63, 5.61], [11.14, 5.14, 4.8], [8.81, 1.54, 1.63], [6.98, 0.46, 3.42], [7.69, 7.07, 6.5], [5.19, 7.2, 1.0], [4.29, 3.31, 3.64], [7.57, 6.12, 10.87], [9.76, 7.67, 4.31], [1.46, 9.93, 7.39], [7.43, 2.0, 10.37]], "N": [[8.04, 8.75, 3.4], [10.34, 0.36, 4.66], [5.32, 1.51, 4.12], [5.16, 8.58, 4.37], [4.18, 2.55, 1.61], [5.64, 4.13, 6.99], [2.78, 0.84, 10.09], [2.68, 3.93, 4.69]]}}, "density": {"method": "The volume that VASP's r²SCAN gave after the learned potential's quench.", "known_error": "Against 31 measured amorphous metals it was 3% high on average, and its root-mean-square error in a change was 9%.", "g_per_cm3": 9.5}}